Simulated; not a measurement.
{"material": "amorphous Y₀.₉Si₀.₁O₁.₅₅ on monolayer MoS₂", "family": "amorphous insulators on monolayer channels", "design": {"channel": "MoS2", "host": "Y", "guest": "Si", "share": 0.1, "nitrogen": 0}, "what": "one periodic stack of partly crystallised Y₀.₉Si₀.₁O₁.₅₅ and monolayer MoS₂, with two interfaces", "formula": "Mo12Y38H8O69S24Si4", "method": "A stack is periodic, with one perfect trigonal prismatic sheet of 12 formula units between the two faces of a film of the insulator. The film was melted and quenched alone by the learned potential PET-MAD, with every mass set to 25 u, and four hydrogens on each face, which extra anions balance (two H₂O in an oxide). Restraints kept it within 21 Å, the anions apart, and each hydrogen on an anion near its face. That potential, with D3's dispersion, laid the sheet on the film and set the stack's height. Then r²SCAN+rVV10 relaxed its atoms for up to about eight steps at Γ, and r²SCAN at one other k-point lined up the sheet and the film's middle by the potentials at their atoms. The insulator's edges are medians over 6 cells of the glass alone, which PET-MAD quenched and r²SCAN relaxed. They are from PBE0 with 1/ε∞ of exact exchange, in one snapshot of PET-MAD's zero-point and 300 K vibrations. The sheet is cut from the 2H crystal, as r²SCAN+rVV10 relaxes that. Its edges are the free sheet's in HSE06, each moved as spin–orbit coupling moves r²SCAN's. The code is our DFT code, but for the crystal, the spin–orbit shifts and the glass's ε∞, which are VASP's.", "check_against_measurements": {"summary": "This method failed its check, against 20 barriers for holes by photoemission on MoS₂ and WS₂ of one or more layers. A change of insulator was 1.31 eV off (root mean square), where 0.5 was allowed and predicting no change gives 1.28. The values were 1.0 eV off, and the worst, one each of TiO₂ and ZnO, 2.5 eV. Three changes of channel on silica were 0.95 eV off, against 0.57. Six conduction edges by internal photoemission were from 0.4 eV too low to 1.4 eV too high. These figures are from before hydrogen was tethered to the anions in the melt. The channel's gap, which the barrier for electrons subtracts, is unchecked, as are the density, the permittivity and the bonds.", "properties": {}}, "caveats": ["The barriers rest on the dipoles of the film's faces, which the potential and the assumed amount of hydrogen set, and the standard errors leave that out. The potential feels no long-range field, and nothing keeps a film unpolarised. So a stack's barriers are for the film's middle, between faces whose own can differ by 2 eV. An insulator that is grown on a sheet may meet it quite differently, and its screening of the sheet's gap isn't included.", "A stack has a gap if r²SCAN gives it over 0.3 eV at its one k-point. The others are averaged in, and the mean is unsound if they are the majority.", "By our own rule, a cell is partly crystallised if its cations' strongest Bragg peak is over half a perfect crystal's. Glassy ones have 0.15 to 0.4 of it, and some lie between.", "The hybrid's gaps of these glasses can miss those of real films by about 2 eV either way. Silica's is 9.9 eV against a measured 8.9 (Afanas'ev and Stesmans, 2000).", "The quick quench leaves defects in some films, such as molecules of water, or silicon with under four anions."], "this_stack": {"electron_barrier_ev": 3.475, "hole_barrier_ev": 0.46, "r2scan_gap_at_one_k_point_ev": 1.053}, "mean_of_all_stacks": {"electron_barrier_ev": 3.695, "hole_barrier_ev": 0.24, "percent_with_a_gap": 100.0}, "partly_crystallised": true, "strongest_bragg_peak_of_the_cations": 0.61, "closest_pair_across_without_hydrogen": {"atoms": "S–O", "angstrom": 2.88}, "hydrogens_on_no_anion": 0, "oxygens_with_two_or_more_hydrogens": 0, "silicons_with_under_four_anions": 0, "quench_ps": 14.1, "structure_from_learned_potential": {"lattice_angstrom": [[11.0, 0.0, 0.0], [-5.5, 9.526, 0.0], [0.0, 0.0, 24.535]], "sites_fractional": [["Mo", 0.1526, 0.6639, 0.0693], ["S", 0.8221, 0.3325, 0.0074], ["S", 0.8229, 0.335, 0.1345], ["Mo", 0.3218, 0.0008, 0.0709], ["S", 0.9864, 0.6655, 0.006], ["S", 0.9882, 0.6683, 0.1324], ["Mo", 0.1541, 0.1662, 0.0707], ["S", 0.8209, 0.8343, 0.0075], ["S", 0.8223, 0.8329, 0.1342], ["Mo", 0.3212, 0.4992, 0.0709], ["S", 0.9879, 0.1662, 0.0077], ["S", 0.9889, 0.167, 0.1347], ["Mo", 0.4898, 0.8322, 0.0704], ["S", 0.1546, 0.4977, 0.0069], ["S", 0.1542, 0.5006, 0.1342], ["Mo", 0.4895, 0.3339, 0.0708], ["S", 0.1557, 0.0009, 0.007], ["S", 0.1513, 0.9983, 0.1331], ["Mo", 0.6555, 0.6655, 0.071], ["S", 0.3219, 0.3329, 0.0077], ["S", 0.3217, 0.333, 0.134], ["Mo", 0.8219, 1.0, 0.0712], ["S", 0.4888, 0.6649, 0.0074], ["S", 0.4885, 0.6659, 0.1344], ["Mo", 0.6568, 0.1672, 0.071], ["S", 0.3214, 0.8344, 0.0082], ["S", 0.3203, 0.8277, 0.132], ["Mo", 0.8211, 0.4993, 0.0703], ["S", 0.4899, 0.1671, 0.0077], ["S", 0.4919, 0.1696, 0.1338], ["Mo", 0.9872, 0.8331, 0.0695], ["S", 0.6548, 0.4986, 0.0074], ["S", 0.6564, 0.4999, 0.1344], ["Mo", 0.9883, 0.3328, 0.071], ["S", 0.656, 0.0004, 0.0077], ["S", 0.6548, 0.9993, 0.1344], ["O", 0.9855, 0.5115, 0.4558], ["Si", 0.9334, 0.9442, 0.7671], ["O", 0.3706, 0.214, 0.4529], ["O", 0.3528, 0.5214, 0.4677], ["Y", 0.3564, 0.6578, 0.7127], ["O", 0.0773, 0.3042, 0.8482], ["O", 0.7699, 0.9128, 0.7586], ["O", 0.2108, 0.8081, 0.4396], ["Y", 0.4554, 0.4136, 0.6627], ["Y", 0.1076, 0.5086, 0.2964], ["Y", 0.3975, 0.5872, 0.5618], ["Y", 0.7169, 0.5863, 0.569], ["O", 0.7811, 0.2703, 0.415], ["Y", 0.6869, 0.0593, 0.449], ["O", 0.4654, 0.9039, 0.7146], ["O", 0.615, 0.6897, 0.6285], ["O", 0.2405, 0.9501, 0.6845], ["Y", 0.791, 0.8348, 0.3094], ["O", 0.3444, 0.2462, 0.2646], ["O", 0.959, 0.6993, 0.6071], ["Y", 0.4556, 0.8511, 0.3508], ["O", 0.9654, 0.8778, 0.8188], ["Y", 0.381, 0.0349, 0.7568], ["Y", 0.9405, 0.6859, 0.4221], ["O", 0.9106, 0.9463, 0.5831], ["O", 0.6135, 0.347, 0.315], ["O", 0.2499, 0.4301, 0.278], ["O", 0.0518, 0.1069, 0.7581], ["O", 0.9585, 0.3528, 0.5833], ["O", 0.4949, 0.5736, 0.734], ["Y", 0.0496, 0.8888, 0.5468], ["Y", 0.0575, 0.7346, 0.6867], ["O", 0.7543, 0.4192, 0.5458], ["Y", 0.7111, 0.0794, 0.7227], ["Y", 0.3999, 0.1971, 0.5464], ["O", 0.3056, 0.4857, 0.6401], ["Y", 0.555, 0.6306, 0.8238], ["Y", 0.6902, 0.8864, 0.5811], ["Y", 0.5878, 0.3278, 0.4049], ["O", 0.923, 0.7515, 0.3338], ["O", 0.1909, 0.1397, 0.5772], ["Si", 0.9948, 0.0425, 0.421], ["O", 0.8361, 0.9762, 0.3973], ["O", 0.503, 0.8363, 0.4376], ["Y", 0.0621, 0.3976, 0.6682], ["O", 0.1181, 0.127, 0.3722], ["O", 0.957, 0.269, 0.2821], ["O", 0.4614, 0.8176, 0.5777], ["O", 0.9116, 0.6918, 0.5068], ["O", 0.625, 0.7044, 0.5177], ["O", 0.324, 0.2348, 0.7187], ["O", 0.1786, 0.6411, 0.6621], ["O", 0.2571, 0.9571, 0.3241], ["Y", 0.5691, 0.6482, 0.4318], ["O", 0.3836, 0.6909, 0.8034], ["Y", 0.4627, 0.1248, 0.2897], ["O", 0.2729, 0.947, 0.5583], ["O", 0.9665, 0.6021, 0.7553], ["O", 0.93, 0.4941, 0.3551], ["O", 0.8768, 0.3135, 0.7265], ["O", 0.0209, 0.6259, 0.2542], ["O", 0.3161, 0.9788, 0.2263], ["O", 0.0352, 0.9265, 0.4432], ["O", 0.7197, 0.6015, 0.7843], ["O", 0.5671, 0.7269, 0.343], ["O", 0.5956, 0.1816, 0.7523], ["O", 0.9528, 0.8711, 0.7092], ["O", 0.4929, 0.0821, 0.3794], ["Y", 0.8982, 0.6599, 0.8394], ["O", 0.1789, 0.4505, 0.7478], ["O", 0.1403, 0.6478, 0.8517], ["Y", 0.3736, 0.8679, 0.5075], ["Y", 0.2533, 0.3208, 0.4275], ["Y", 0.4702, 0.4989, 0.2969], ["O", 0.4115, 0.4063, 0.8428], ["Y", 0.7113, 0.2176, 0.5744], ["Si", 0.3089, 0.7541, 0.8439], ["Y", 0.1313, 0.0833, 0.6711], ["O", 0.9864, 0.9771, 0.2622], ["O", 0.2635, 0.6653, 0.3487], ["Y", 0.1135, 0.1961, 0.2849], ["Y", 0.8107, 0.541, 0.2911], ["O", 0.4055, 0.7649, 0.8981], ["Y", 0.0164, 0.4492, 0.8069], ["O", 0.0771, 0.3876, 0.3944], ["O", 0.5467, 0.0991, 0.5036], ["O", 0.2215, 0.6332, 0.5254], ["O", 0.6876, 0.4993, 0.6721], ["O", 0.045, 0.1615, 0.4686], ["Y", 0.0045, 0.1732, 0.5622], ["Y", 0.228, 0.3061, 0.785], ["O", 0.7828, 0.0813, 0.5262], ["Y", 0.4169, 0.9542, 0.6335], ["Y", 0.1002, 0.8542, 0.2638], ["Y", 0.7392, 0.4101, 0.7502], ["Y", 0.2611, 0.0087, 0.4063], ["Si", 0.9355, 0.3991, 0.4052], ["O", 0.5803, 0.9996, 0.2804], ["O", 0.5099, 0.1771, 0.6155], ["Y", 0.9922, 0.5528, 0.5491], ["O", 0.824, 0.4325, 0.8351], ["O", 0.0257, 0.1932, 0.6505], ["O", 0.4422, 0.4271, 0.3785], ["O", 0.479, 0.4234, 0.5701], ["Y", 0.7202, 0.6997, 0.7046], ["Y", 0.2173, 0.6053, 0.4365], ["O", 0.3311, 0.9044, 0.8254], ["O", 0.7137, 0.6622, 0.8881], ["O", 0.6773, 0.0477, 0.6364], ["O", 0.6873, 0.6343, 0.2657], ["O", 0.7114, 0.558, 0.4164], ["H", 0.3455, 0.2474, 0.2252], ["H", 0.8562, 0.2131, 0.2824], ["H", 0.3329, 0.9935, 0.188], ["H", 0.5755, 0.9663, 0.2436], ["H", 0.7259, 0.706, 0.923], ["H", 0.399, 0.8136, 0.9294], ["H", 0.4224, 0.3765, 0.8784], ["H", 0.0363, 0.2447, 0.8793]]}, "structure_after_r2scan": {"lattice_angstrom": [[11.0, 0.0, 0.0], [-5.5, 9.526, 0.0], [0.0, 0.0, 24.535]], "sites_fractional": [["Mo", 0.0967, 0.6403, 0.0632], ["S", 0.7664, 0.3094, 0.0003], ["S", 0.7659, 0.3098, 0.1279], ["Mo", 0.2655, 0.9754, 0.0638], ["S", 0.9308, 0.6426, 0.9997], ["S", 0.9317, 0.6417, 0.1275], ["Mo", 0.0989, 0.1418, 0.0648], ["S", 0.766, 0.8111, 0.0021], ["S", 0.7663, 0.8092, 0.1287], ["Mo", 0.2655, 0.4761, 0.0641], ["S", 0.9326, 0.142, 0.001], ["S", 0.9332, 0.1433, 0.1288], ["Mo", 0.4319, 0.8079, 0.0637], ["S", 0.0987, 0.4745, 0.9998], ["S", 0.0989, 0.4762, 0.1279], ["Mo", 0.4327, 0.31, 0.0639], ["S", 0.099, 0.9759, 0.0005], ["S", 0.1006, 0.9748, 0.1283], ["Mo", 0.599, 0.6423, 0.0647], ["S", 0.2648, 0.3087, 0.0006], ["S", 0.2656, 0.3097, 0.1278], ["Mo", 0.7664, 0.9767, 0.0653], ["S", 0.433, 0.6415, 0.0005], ["S", 0.432, 0.6425, 0.1281], ["Mo", 0.5998, 0.1433, 0.064], ["S", 0.2639, 0.808, 0.0004], ["S", 0.2626, 0.8044, 0.1259], ["Mo", 0.7648, 0.4757, 0.0638], ["S", 0.4328, 0.1429, 0.0001], ["S", 0.4335, 0.1442, 0.1268], ["Mo", 0.9328, 0.8094, 0.0645], ["S", 0.5985, 0.4765, 0.0001], ["S", 0.599, 0.4756, 0.1281], ["Mo", 0.9329, 0.3092, 0.0644], ["S", 0.6005, 0.9765, 0.0012], ["S", 0.5974, 0.9754, 0.1281], ["O", 0.0022, 0.5184, 0.4581], ["Si", 0.9421, 0.9484, 0.7719], ["O", 0.3806, 0.2134, 0.4547], ["O", 0.37, 0.5312, 0.4691], ["Y", 0.3695, 0.6662, 0.7164], ["O", 0.09, 0.3079, 0.8518], ["O", 0.7775, 0.9139, 0.7622], ["O", 0.2211, 0.8161, 0.4385], ["Y", 0.4637, 0.4199, 0.6646], ["Y", 0.1312, 0.5023, 0.3008], ["Y", 0.4127, 0.5982, 0.5639], ["Y", 0.7301, 0.59, 0.5724], ["O", 0.8002, 0.2722, 0.4175], ["Y", 0.7067, 0.062, 0.4528], ["O", 0.4777, 0.9109, 0.7169], ["O", 0.6226, 0.6945, 0.6308], ["O", 0.2529, 0.9576, 0.6853], ["Y", 0.8189, 0.8417, 0.3134], ["O", 0.3911, 0.2724, 0.2513], ["O", 0.9735, 0.7054, 0.611], ["Y", 0.4876, 0.856, 0.3506], ["O", 0.9693, 0.8833, 0.8252], ["Y", 0.3939, 0.0455, 0.7567], ["Y", 0.9619, 0.696, 0.4276], ["O", 0.9267, 0.9547, 0.5909], ["O", 0.6278, 0.3576, 0.3185], ["O", 0.2817, 0.4276, 0.2928], ["O", 0.0598, 0.1114, 0.7627], ["O", 0.9728, 0.3608, 0.5865], ["O", 0.5073, 0.5802, 0.7361], ["Y", 0.0635, 0.8968, 0.5515], ["Y", 0.0728, 0.7422, 0.69], ["O", 0.7699, 0.426, 0.5478], ["Y", 0.7238, 0.0853, 0.7252], ["Y", 0.4101, 0.2031, 0.5486], ["O", 0.3183, 0.4961, 0.6423], ["Y", 0.5706, 0.6362, 0.8237], ["Y", 0.705, 0.8932, 0.5847], ["Y", 0.6024, 0.3316, 0.4095], ["O", 0.9565, 0.7624, 0.3378], ["O", 0.2042, 0.1462, 0.5821], ["Si", 0.008, 0.0502, 0.4274], ["O", 0.8478, 0.9772, 0.4041], ["O", 0.5166, 0.8402, 0.4385], ["Y", 0.0754, 0.4077, 0.6716], ["O", 0.125, 0.1334, 0.3779], ["O", 0.0029, 0.2643, 0.2789], ["O", 0.4784, 0.8302, 0.5768], ["O", 0.9257, 0.6986, 0.5113], ["O", 0.643, 0.7116, 0.5204], ["O", 0.3341, 0.2396, 0.7216], ["O", 0.1957, 0.6522, 0.6651], ["O", 0.2595, 0.0344, 0.318], ["Y", 0.5887, 0.6531, 0.4353], ["O", 0.3955, 0.6972, 0.8094], ["Y", 0.4817, 0.1364, 0.2894], ["O", 0.287, 0.9547, 0.5597], ["O", 0.9805, 0.6065, 0.7578], ["O", 0.9515, 0.4919, 0.3561], ["O", 0.8899, 0.3188, 0.7303], ["O", 0.0415, 0.6249, 0.2562], ["O", 0.3361, 0.9642, 0.231], ["O", 0.0507, 0.9357, 0.4494], ["O", 0.7327, 0.6048, 0.7846], ["O", 0.5937, 0.7298, 0.3459], ["O", 0.6086, 0.1885, 0.7542], ["O", 0.965, 0.8746, 0.7151], ["O", 0.4925, 0.0745, 0.375], ["Y", 0.9118, 0.6632, 0.8398], ["O", 0.1923, 0.459, 0.7512], ["O", 0.1481, 0.6506, 0.8549], ["Y", 0.3877, 0.8802, 0.5072], ["Y", 0.2682, 0.3299, 0.4294], ["Y", 0.505, 0.4986, 0.3027], ["O", 0.425, 0.4136, 0.8449], ["Y", 0.7242, 0.2233, 0.5756], ["Si", 0.3148, 0.7614, 0.846], ["Y", 0.1385, 0.0863, 0.6748], ["O", 0.0036, 0.9738, 0.261], ["O", 0.2845, 0.6842, 0.3473], ["Y", 0.161, 0.1879, 0.2888], ["Y", 0.8376, 0.5472, 0.2968], ["O", 0.4057, 0.7927, 0.9044], ["Y", 0.0251, 0.4496, 0.8099], ["O", 0.0998, 0.398, 0.3977], ["O", 0.565, 0.1096, 0.5023], ["O", 0.2381, 0.6455, 0.5255], ["O", 0.6973, 0.504, 0.6732], ["O", 0.0591, 0.1719, 0.4739], ["Y", 0.0196, 0.1826, 0.5672], ["Y", 0.2399, 0.3122, 0.7873], ["O", 0.7988, 0.0868, 0.5301], ["Y", 0.4288, 0.9581, 0.6347], ["Y", 0.118, 0.8558, 0.2673], ["Y", 0.7513, 0.4151, 0.7509], ["Y", 0.2717, 0.0189, 0.4048], ["Si", 0.9545, 0.4035, 0.4087], ["O", 0.6029, 0.0113, 0.2804], ["O", 0.5233, 0.1804, 0.6159], ["Y", 0.0091, 0.5611, 0.5521], ["O", 0.833, 0.4354, 0.8372], ["O", 0.0425, 0.2054, 0.6551], ["O", 0.4659, 0.4304, 0.3854], ["O", 0.4905, 0.4295, 0.5722], ["Y", 0.733, 0.7051, 0.7056], ["Y", 0.2382, 0.6189, 0.4371], ["O", 0.3336, 0.9083, 0.8241], ["O", 0.7285, 0.6709, 0.8901], ["O", 0.692, 0.0548, 0.6391], ["O", 0.7201, 0.645, 0.269], ["O", 0.7339, 0.5626, 0.4169], ["H", 0.393, 0.2886, 0.2127], ["H", 0.9034, 0.2037, 0.274], ["H", 0.3571, 0.9503, 0.1945], ["H", 0.598, 0.9792, 0.2435], ["H", 0.7687, 0.7583, 0.9097], ["H", 0.4469, 0.889, 0.9152], ["H", 0.4475, 0.3793, 0.8771], ["H", 0.0358, 0.2292, 0.8754]]}, "definitions": "The barrier for holes is the channel's valence edge less the insulator's, and that for electrons is the insulator's conduction edge less the channel's. By our own rule, the glass's valence edge passes over one filled level for every 20 anions, which in oxides usually puts it 0.2 to 0.7 eV under the highest, and with nitrogen can put it further. Its conduction edge passes over up to as many empty levels that are spread over fewer than ten atoms.", "run_times": ["r²SCAN and HSE06 on the channel in our DFT code, 2 runs (3 to 12 atoms): 8 to 30 s each on 16 vCPUs (AMD EPYC, Intel Xeon).", "melt, quench and vibrations of the glass with PET-MAD, 6 runs (102 atoms): 940 to 2,115 s each on 4 vCPUs (AMD EPYC, Intel Xeon).", "r²SCAN relaxation of the glass in our DFT code, 6 runs (102 atoms): 167 to 469 s each on 16 vCPUs (AMD EPYC, Intel Xeon).", "levels of the glass in our DFT code, once with HSE06 and twice with dielectric-dependent PBE0, 6 runs (102 atoms): 212 to 444 s each on 16 vCPUs (AMD EPYC, Intel Xeon).", "melt and quench of the film with PET-MAD, 16 runs (119 atoms): 603 to 2,166 s each on 4 vCPUs (AMD EPYC, Intel Xeon).", "relaxation of the sheet on the film with PET-MAD and D3, 16 runs (155 atoms): 311 to 675 s each on 4 vCPUs (AMD EPYC).", "r²SCAN+rVV10 relaxation of the stack in our DFT code, 16 runs (155 atoms): 56 to 250 s each on 16 vCPUs (AMD EPYC, Intel Xeon)."]}